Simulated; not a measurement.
{"material": "amorphous SiO₂/largely crystalline HfO₂ with an oxide layer of 75% Lu and 25% Ba", "family": "dipole layers between amorphous silica and largely crystalline hafnia", "design": {"dopant": "Lu", "codopant": "Ba", "share": 25}, "added_cations_1e14_per_cm2": {"Ba": 1.81, "Lu": 5.44}, "method": "Learned potentials made this structure. NEP89 quenched the two films, and PET-MAD relaxed them, and then, with every mass set to 25 u, melted the middle of the stack at 5000 K, held it at 3200 K for 4.5 ps, cooled it to 1400 K in 9 ps and then to 100 K, and relaxed it. r²SCAN in our DFT code at 500 eV (PAW, Γ point, dipole correction) then relaxed it for up to 12 steps, towards 0.12 eV/Å. Atoms tagged 0 stayed where the potentials put them, and those tagged 2 moved as one body. The undoped stacks' and crystalline oxides' values were calculated beforehand in our DFT code, with the same PAW files. A threshold shift is the vacuum step of a blank, which is the same stack with a layer of HfO₂, less this stack's.", "check_against_measurements": {"summary": "This method missed its check against measured shifts twice. At first, against the stack with no layer, only three of La, Al, Y, Mg and Sc had the right sign, where four were asked. The blank was brought in after that, and Ti, Ta, Sr and three lanthanides were tried, the last with Y standing in for them in the melt. Differences between layers were then 0.32 V off (root mean square), where 0.25 was allowed and predicting no change gives 0.44. Against the blank, ten of the 11 shifts were too negative, and two of the three measured as positive weren't reproduced. The most negative shift was about twice the largest reported for it, and for the four new elements with negative measured shifts, differences were no better than predicting none. So the check supports a large change's direction, and not its size. Most measured doses are unknown, and two values are inferred from abstracts. The other elements, and the gap, thickness and energy, are unchecked.", "properties": {"threshold shift": {"bar": "missed, with differences between layers 0.32 V off, where 0.25 was allowed and predicting no change gives 0.44, and two of three measured positive shifts not reproduced", "least_change_taken_as_resolved": "0.75 V"}}}, "limits": "There is no silicon channel, gate metal or fixed charge, and the layer was put at the interface by hand. The potentials have no explicit long-range electrostatics. PET-MAD's energies favour large dipoles more than r²SCAN's do, so it probably exaggerates differences between layers. The slab's free faces can set its gap. The melt's height is fixed by an assumed volume for each oxide, which the added thickness mostly repeats.", "zero_of_the_shifts": "The blank only adds HfO₂ to HfO₂, which should shift nothing, yet its vacuum step lies 0.26 ± 0.05 V from that of the stack with no layer, for an unknown cause. So the zero of these shifts is unsure by about that much, and those from the blank were mostly more negative than the measured ones.", "cells": 128, "threshold_shift_V": {"mean": -0.548, "standard_error": 0.073}, "added_thickness_angstrom": {"mean": 2.618, "standard_error": 0.021}, "slab_gap_r2SCAN_plus_HSE06_opening_eV": {"mean": 4.96, "standard_error": 0.043}, "energy_per_cation_from_crystalline_oxide_eV": {"mean": -0.322, "standard_error": 0.027}, "single_cells_shifts_V": [0.17, -0.51, -0.11, -0.13, -0.66, -0.03, -1.04, -1.31, -0.91, 0.05, -1.85, 0.3, -1.03, -1.74, -0.53, -0.78, -1.6, 0.85, 0.06, -0.41, 0.02, -1.04, -0.39, -0.4, -0.03, -0.06, -1.13, -1.22, -0.97, -1.21, -0.49, -1.66, -0.85, 0.55, -1.53, 0.89, -1.64, -0.49, 0.11, -1.02, -0.65, 0.78, -0.75, 0.51, -1.54, -0.1, -1.47, 0.73, -0.3, -0.08, -0.73, 0.34, -0.42, 0.12, 0.62, -1.36, -1.81, -1.36, -0.89, 0.06, -0.48, -0.64, -0.3, -1.24, -1.5, -2.02, -0.01, -0.99, -0.74, -0.55, 0.1, -0.4, 1.5, 1.02, -1.15, -1.39, 0.21, -0.09, -1.03, -1.3, -2.45, 0.5, 0.21, -0.94, 0.65, -1.26, -0.85, 1.6, 0.69, -0.42, -2.01, -1.16, 0.03, 0.81, -0.5, 0.24, -0.23, -0.21, -0.19, -1.76, -1.26, -2.73, 0.09, -1.69, -1.49, -0.87, -0.91, -0.22, -0.37, -0.65, -0.8, -1.35, -1.06, -0.44, 0.38, -0.19, -2.22, -0.4, -1.29, -1.08, -0.12, 0.04, -0.25, -0.92, 0.44, 0.68, -1.44, 0.22], "report": "Means over 128 cells, each ± its standard error. Learned potentials melted, quenched and relaxed them, and r²SCAN relaxed their middles further.\nThreshold shift from the blank: −0.55 ± 0.07 V. Single cells scatter by 0.82 V, with quartiles of −1.15, −0.49 and +0.03 V.\nThat is a dipole of −0.20 ± 0.03 D for each added cation, counted positive where the hafnia's side is positive.\nFrom the stack with no layer, the shift would be −0.28 ± 0.08 V. The check against measurements didn't settle which zero is better.\nFormal ionic charges on the same atoms, with no electronic screening, would give −0.45 ± 0.31 V from the blank.\nIn 4 of the cells, HSE06 at fixed atoms moves the shift by +0.02 ± 0.01 V. That isn't included.\nNo measured shift was compared for Ba.\nNo measured shift was compared for Lu.\nBa: effective coordination number 5.7, with Ba–O bonds of 2.74 Å. Of its oxygens, 59% also bind Si and 48% Hf. Its depths have a standard deviation of 2.4 Å.\nLu: effective coordination number 5.1, with Lu–O bonds of 2.20 Å. Of its oxygens, 49% also bind Si and 56% Hf. Its depths have a standard deviation of 2.1 Å.\nAgainst the stack with no layer, Si–O–Si bridges change by −2.9 ± 0.2 a cell, and oxygens on just one Si by +6.0 ± 0.4. Against the blank, whose HfO₂ itself opens about two bridges, they change by −0.9 ± 0.2 and +1.9 ± 0.4.\nThickness added to the stack with no layer: +2.62 ± 0.02 Å. The melt was held 2.69 Å taller, by an assumed 37.1 Å³ for each added cation with its oxygen, so this thickness mostly repeats an input.\nGap of the whole slab: 4.96 ± 0.04 eV, against 5.09 in the blank. It is r²SCAN's mean of 3.87 eV, plus the 1.09 eV that HSE06 adds in 4 of the cells.\nIn r²SCAN the highest filled state lies 91% on O, with 28% in the two unmelted outer layers. In r²SCAN the lowest empty state lies 49% on O, 40% on Hf, 5% on Si, with 58% in the two unmelted outer layers. A state's shares are as our DFT code divides it among the atoms, and another division would give other shares.\nEnergy to take in a cation from BaO (space group 225, relaxed in r²SCAN in VASP) and Lu₂O₃ (space group 206, relaxed in r²SCAN in VASP): −0.32 ± 0.03 eV. It includes what the fast quench leaves in the glass.\nr²SCAN's root mean square force on the melted atoms was 0.20 eV/Å before it relaxed them. The largest force left in a cell has a median of 0.10 eV/Å, and is at most 2.12.", "run_times": ["melt and quench of 2 cells with the learned potential PET-MAD, 64 runs (163 atoms): 1,997 to 6,034 s each on 4 vCPUs (AMD EPYC, Intel Xeon).", "r²SCAN relaxation in our DFT code, 128 runs (163 atoms): 150 to 2,032 s each on 16 vCPUs (AMD EPYC, Intel Xeon).", "HSE06 single point in our DFT code, 4 runs (163 atoms): 460 to 1,134 s each on 16 vCPUs (AMD EPYC, Intel Xeon)."]}